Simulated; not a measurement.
{"title": "The residual resistivity of Rh (fcc) with Re on sites of Rh, 12.0 for each 100 of all its sites", "composition, at.%": {"Rh": 88.0, "Re": 12.0}, "the perfect crystal": "Rh (fcc), Fm-3m (225)", "series": ["The residual resistivity of Rh (fcc) with Re on sites of Rh", "The residual resistivity of Rh (fcc) with defects, about 12 for each 100 of all the crystal's sites", "The residual resistivity of metals with Re on sites of the host, about 12 for each 100 of all the crystal's sites"], "method": "The Kubo–Greenwood formula, summed by our own script on the levels and velocities of plane-wave PAW DFT in VASP 6.6.1, in r²SCAN, PBEsol and LDA, all on structures that PBEsol relaxed at 400 eV on 2×2×2 k-points. Each method has one self-consistent run on each cell, on 8 other inequivalent k-points, at 400 eV, with a Gaussian smearing of 0.1 eV and the PBE PAW datasets Rh and Re. The runs have no spin, and no moments were tried. A periodic cell conducts perfectly by itself, so each one's conductivity, as a mean over directions, was summed with an added scattering rate η of 0.1 to 0.5 eV (a Lorentzian's half width), and fitted to 1/(ρ + aη) + cη. The result is the cells' mean ρ, and the extrapolation is our own. The atoms are at rest, so it leaves out phonons, as well as grain boundaries, surfaces, spin–orbit coupling and localisation beyond the cell.", "structures found by": "Three supercells of different shapes each had 208 Rh sites. In each, 25 random Rh atoms were replaced by Re. Each cell was shaken and relaxed on the learned potential PET-MAD, and PBEsol then relaxed its atoms and its cell. The disorder is frozen in, and wasn't annealed. We didn't calculate whether the crystal would hold so much, or would hold it in this form, so a real film may instead have other defects, clusters or a second phase.", "our tests": "We compared about 680 of our results with about 3 defects for each 100 sites, in PBEsol, with the dilute limit by another method and program, which they needn't match exactly. In hosts with ample carriers, about 530 defects with no spin gave a median of 0.99 times that limit, with four fifths between 0.78 and 1.22 times, and all between 0.3 and 2.5. Another 70 weak scatterers, whose limit is under 5 µΩ·cm, gave 0.8 to 2.3 times, and 34 that were run with spin 0.2 to 1.9. In semimetals and other hosts with few carriers, 46 gave 0.1 to 3.3 times. That leaves out the cases that we call unresolved and ten whose guests lay in another place, and no larger amount was compared. The functionals share these errors, so their spread is no bound on them.", "lab check": "This method narrowly passed its lab check on crystals. r²SCAN (or PBEsol, for three with moments) was off by a factor of 1.32 on average, where our limit for passing is 1.35, against the measured residual resistivities of 21 crystals with 2 to 26% of vacancies or solutes. It gave 0.6 to 1.3 times the measured value, but 3.5 times for one nitride whose perfect crystal is unstable. It put in the right order all ten pairs that differ only in amount, and whose measured values differ by over 20%. None had interstitials or exchanged atoms, and none was of NiAl, TiN, Ru, Mo, Rh or Ir.", "results": {"r²SCAN": {"the residual resistivity, in µΩ·cm": 20.4, "the same from each cell alone, µΩ·cm": [19.9, 20.8, 20.6], "the same from η of 0.2 to 0.6 eV, µΩ·cm": 21.1, "the same for the perfect crystal, which should give zero, µΩ·cm": 0.3, "states at the Fermi level, per eV and atom": 1.0, "the perfect crystal's states there": 1.1}, "PBEsol": {"the residual resistivity, in µΩ·cm": 19.5, "the same from each cell alone, µΩ·cm": [19.0, 19.5, 19.9], "the same from η of 0.2 to 0.6 eV, µΩ·cm": 20.2, "the same for the perfect crystal, which should give zero, µΩ·cm": 0.3, "states at the Fermi level, per eV and atom": 1.1, "the perfect crystal's states there": 1.2}, "LDA": {"the residual resistivity, in µΩ·cm": 19.3, "the same from each cell alone, µΩ·cm": [18.9, 19.3, 19.7], "the same from η of 0.2 to 0.6 eV, µΩ·cm": 20.0, "the same for the perfect crystal, which should give zero, µΩ·cm": 0.3, "states at the Fermi level, per eV and atom": 1.1, "the perfect crystal's states there": 1.2}}, "the methods' range, as % of their mean": 6, "the resistivity over the number of defects for each 100 of all the sites, µΩ·cm": {"r²SCAN": 1.7, "PBEsol": 1.6, "LDA": 1.6}, "each element's rough share of the states at the Fermi level within the atoms' spheres, in r²SCAN, %": {"Rh": 92, "Re": 8}, "the relaxed cells, in PBEsol": {"density, g/cm³": 13.8, "the perfect crystal's density, g/cm³": 12.7, "swelling over the perfect crystal with as many sites, % by volume (unsure by 0.5 points or more)": 0.8, "the largest principal strain of any cell against the perfect crystal, at equal volumes, % (unsure by up to 2 points)": 0.1, "rms move of the atoms from their sites, Å": 0.03, "shortest and typical distance from an atom of the first element to the nearest of the second, Å": {"Re–Re": [2.62, 2.69], "Re–Rh": [2.6, 2.63], "Rh–Rh": [2.61, 2.65]}}, "the first cell": {"vectors, Å": [[3.788, -9.459, 9.464], [3.789, -7.568, -11.358], [13.256, 5.674, 0.0]], "atoms, Å": [["Rh", 17.01, -3.79, -9.46], ["Rh", 17.06, -5.67, -7.56], ["Rh", 17.04, -7.53, -5.67], ["Rh", 15.16, -11.39, -3.8], ["Rh", 17.05, -9.48, -3.78], ["Rh", 18.92, -7.58, -3.78], ["Rh", 17.03, -11.37, -1.88], ["Rh", 11.37, -5.64, -9.47], ["Rh", 13.22, -3.77, -9.47], ["Rh", 15.14, -1.92, -9.52], ["Rh", 9.47, -9.46, -7.56], ["Rh", 11.36, -7.59, -7.57], ["Rh", 13.25, -5.65, -7.58], ["Rh", 15.16, -3.79, -7.55], ["Rh", 9.48, -11.35, -5.68], ["Rh", 11.36, -9.45, -5.69], ["Rh", 13.24, -7.56, -5.68], ["Rh", 15.13, -5.69, -5.69], ["Rh", 17.07, -3.79, -5.69], ["Rh", 9.47, -13.25, -3.8], ["Rh", 11.35, -11.34, -3.8], ["Rh", 13.26, -9.46, -3.79], ["Rh", 15.16, -7.55, -3.78], ["Rh", 17.04, -5.68, -3.79], ["Rh", 9.49, -15.11, -1.86], ["Rh", 11.34, -13.26, -1.86], ["Rh", 13.27, -11.35, -1.86], ["Rh", 15.14, -9.45, -1.88], ["Rh", 17.04, -7.57, -1.89], ["Rh", 17.06, -9.47, -0.03], ["Rh", 18.95, -7.57, -0.02], ["Rh", 5.69, -7.56, -9.47], ["Rh", 9.51, -3.79, -9.48], ["Rh", 7.54, -7.57, -7.57], ["Rh", 9.48, -5.66, -7.6], ["Rh", 13.24, -1.9, -7.59], ["Rh", 15.15, 0.04, -7.57], ["Rh", 7.53, -9.47, -5.67], ["Rh", 9.49, -7.56, -5.69], ["Rh", 11.36, -5.67, -5.69], ["Rh", 13.28, -3.79, -5.71], ["Rh", 15.15, -1.87, -5.69], ["Rh", 7.57, -11.34, -3.78], ["Rh", 9.47, -9.46, -3.78], ["Rh", 11.36, -7.58, -3.77], ["Rh", 13.27, -5.67, -3.77], ["Rh", 15.15, -3.8, -3.75], ["Rh", 7.57, -13.26, -1.88], ["Rh", 9.49, -11.35, -1.88], ["Rh", 11.36, -9.46, -1.88], ["Rh", 13.27, -7.57, -1.89], ["Rh", 17.03, -3.79, -1.89], ["Rh", 7.57, -15.12, 0.0], ["Rh", 11.35, -11.36, 0.01], ["Rh", 13.28, -9.47, 0.0], ["Rh", 15.14, -7.55, -0.03], ["Rh", 17.04, -5.69, -0.01], ["Rh", 13.28, -11.36, 1.9], ["Rh", 15.14, -9.47, 1.91], ["Rh", 17.06, -7.57, 1.89], ["Rh", 3.8, -7.58, -7.56], ["Rh", 5.69, -5.68, -7.58], ["Rh", 7.55, -3.8, -7.58], ["Rh", 7.56, -5.69, -5.68], ["Rh", 9.5, -3.8, -5.71], ["Rh", 11.35, -1.91, -5.69], ["Rh", 13.28, 0.01, -5.7], ["Rh", 5.69, -9.46, -3.8], ["Rh", 7.57, -7.57, -3.8], ["Rh", 9.47, -5.67, -3.79], ["Rh", 11.35, -3.77, -3.77], ["Rh", 13.26, -1.9, -3.82], ["Rh", 15.14, 0.01, -3.8], ["Rh", 5.7, -11.33, -1.88], ["Rh", 9.47, -7.6, -1.89], ["Rh", 11.36, -5.66, -1.89], ["Rh", 13.28, -3.8, -1.9], ["Rh", 15.15, -1.91, -1.86], ["Rh", 7.59, -11.36, -0.02], ["Rh", 9.44, -9.45, -0.02], ["Rh", 11.35, -7.55, 0.01], ["Rh", 13.27, -5.68, -0.02], ["Rh", 15.16, -3.79, 0.0], ["Rh", 7.58, -13.26, 1.91], ["Rh", 9.47, -11.37, 1.87], ["Rh", 11.38, -9.46, 1.91], ["Rh", 13.27, -7.59, 1.89], ["Rh", 15.16, -5.69, 1.89], ["Rh", 17.04, -3.78, 1.87], ["Rh", 15.13, -7.58, 3.79], ["Rh", 17.06, -5.68, 3.8], ["Rh", 3.8, -5.68, -5.67], ["Rh", 5.68, -3.8, -5.67], ["Rh", 7.58, -1.88, -5.67], ["Rh", 3.8, -7.55, -3.8], ["Rh", 7.56, -3.78, -3.74], ["Rh", 9.48, -1.88, -3.76], ["Rh", 11.35, 0.0, -3.79], ["Rh", 13.28, 1.86, -3.8], ["Rh", 5.68, -7.56, -1.89], ["Rh", 7.57, -5.65, -1.9], ["Rh", 11.32, -1.87, -1.89], ["Rh", 13.29, 0.01, -1.88], ["Rh", 5.68, -9.44, -0.02], ["Rh", 7.58, -7.57, -0.02], ["Rh", 9.48, -5.66, 0.0], ["Rh", 11.34, -3.77, -0.01], ["Rh", 13.25, -1.89, 0.01], ["Rh", 15.16, -0.04, 0.01], ["Rh", 5.7, -11.35, 1.93], ["Rh", 7.59, -9.46, 1.88], ["Rh", 9.47, -7.57, 1.89], ["Rh", 11.35, -5.67, 1.9], ["Rh", 13.26, -3.79, 1.89], ["Rh", 15.16, -1.89, 1.89], ["Rh", 7.56, -11.37, 3.77], ["Rh", 9.47, -9.42, 3.79], ["Rh", 11.37, -7.55, 3.8], ["Rh", 13.25, -5.65, 3.8], ["Rh", 15.14, -3.77, 3.81], ["Rh", 13.24, -7.59, 5.67], ["Rh", 15.16, -5.66, 5.65], ["Rh", 3.81, -3.79, -3.81], ["Rh", 5.69, -1.9, -3.77], ["Rh", 7.59, -0.01, -3.79], ["Rh", 3.79, -5.68, -1.9], ["Rh", 11.34, 1.89, -1.87], ["Rh", 13.25, 3.8, -1.89], ["Rh", 5.66, -5.68, -0.01], ["Rh", 7.6, -3.77, -0.04], ["Rh", 11.35, -0.03, -0.02], ["Rh", 13.25, 1.92, 0.02], ["Rh", 5.65, -7.58, 1.87], ["Rh", 7.56, -5.68, 1.9], ["Rh", 9.47, -3.77, 1.88], ["Rh", 11.37, -1.88, 1.87], ["Rh", 13.27, 0.01, 1.9], ["Rh", 5.67, -9.46, 3.79], ["Rh", 7.6, -7.57, 3.8], ["Rh", 9.47, -5.68, 3.82], ["Rh", 11.38, -3.8, 3.81], ["Rh", 13.25, -1.9, 3.82], ["Rh", 15.15, 0.01, 3.81], ["Rh", 5.66, -11.35, 5.66], ["Rh", 7.6, -9.46, 5.68], ["Rh", 15.15, -1.92, 5.67], ["Rh", 11.38, -7.56, 7.55], ["Rh", 13.25, -5.66, 7.59], ["Rh", 15.16, -3.79, 7.57], ["Rh", 1.89, -3.78, -1.89], ["Rh", 3.79, -1.93, -1.91], ["Rh", 5.67, 0.01, -1.89], ["Rh", 3.8, -3.77, -0.01], ["Rh", 5.7, -1.91, -0.02], ["Rh", 7.58, -0.06, -0.01], ["Rh", 9.47, 1.91, 0.01], ["Rh", 3.79, -5.67, 1.87], ["Rh", 5.68, -3.78, 1.9], ["Rh", 7.6, -1.9, 1.88], ["Rh", 9.47, -0.01, 1.89], ["Rh", 11.35, 1.9, 1.88], ["Rh", 3.79, -7.58, 3.81], ["Rh", 5.69, -5.69, 3.78], ["Rh", 7.57, -3.78, 3.77], ["Rh", 9.47, -1.9, 3.78], ["Rh", 11.37, -0.04, 3.8], ["Rh", 5.68, -7.6, 5.67], ["Rh", 7.59, -5.68, 5.67], ["Rh", 9.48, -3.8, 5.68], ["Rh", 11.36, -1.93, 5.66], ["Rh", 5.66, -9.45, 7.57], ["Rh", 7.57, -7.56, 7.56], ["Rh", 9.5, -5.67, 7.56], ["Rh", 1.92, -1.9, 0.0], ["Rh", 3.79, 0.0, 0.02], ["Rh", 5.67, 1.92, 0.01], ["Rh", 1.88, -3.77, 1.92], ["Rh", 3.77, -1.9, 1.93], ["Rh", 5.68, 0.01, 1.9], ["Rh", 3.77, -3.76, 3.82], ["Rh", 3.79, -5.65, 5.67], ["Rh", 3.77, -7.57, 7.56], ["Rh", 20.8, -11.35, -1.88], ["Re", 15.13, -13.27, -1.9], ["Re", 18.97, -9.46, -1.88], ["Re", 15.16, -11.32, -0.01], ["Re", 7.57, -5.71, -9.47], ["Re", 5.7, -9.47, -7.55], ["Re", 11.35, -3.79, -7.55], ["Re", 5.69, -11.36, -5.7], ["Re", 15.12, -5.65, -1.88], ["Re", 9.5, -13.21, -0.02], ["Re", 5.68, -7.6, -5.66], ["Re", 7.57, -9.45, -1.9], ["Re", 13.25, -9.44, 3.75], ["Re", 5.68, -5.67, -3.79], ["Re", 9.49, -3.81, -1.89], ["Re", 17.05, -3.79, 5.67], ["Re", 18.89, -7.55, 3.77], ["Re", 5.68, -3.79, -1.88], ["Re", 7.58, -1.87, -1.89], ["Re", 9.49, 0.01, -1.9], ["Re", 3.79, -7.56, 0.01], ["Re", 9.47, -1.89, 0.0], ["Re", 9.44, -7.58, 5.67], ["Re", 11.35, -5.68, 5.67], ["Re", 13.26, -3.79, 5.68], ["Re", 11.4, 3.76, -0.02]]}, "run_times": ["relaxations with the learned potential PET-MAD, and not DFT, 4 runs (208 atoms): 39 to 47 s each on 4 vCPUs (AMD EPYC).", "PBEsol relaxation, in VASP, 4 runs (208 atoms): 1,520 to 6,055 s each on 32 vCPUs (AMD EPYC, Intel Xeon).", "r²SCAN single point with optical matrix elements, in VASP, 6 runs (208 atoms): 2,583 to 5,430 s each on 32 vCPUs (AMD EPYC).", "PBEsol single point with optical matrix elements, in VASP, 6 runs (208 atoms): 1,540 to 5,928 s each on 32 vCPUs (AMD EPYC, Intel Xeon).", "LDA single point with optical matrix elements, in VASP, 6 runs (208 atoms): 1,987 to 4,185 s each on 32 vCPUs (AMD EPYC)."]}